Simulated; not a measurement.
{"formula": "BaNb2O6", "space_group": "Pbam", "property": "barrier to an ion's migration", "of": {"ion": "O", "charge": -2, "mechanism": "vacancy", "path": "the easiest"}, "method": {"name": "r²SCAN in a supercell, on paths from nudged elastic bands in the learned potential PET-MAD", "program": "The DFT code, with UPET 0.3.1 and ASE 3.30 for the paths", "known_error": "For doubly charged ions in crystals without moments we have compared only four barriers with measurements, which plain r²SCAN missed by 0.1 to 0.3 eV, three of them too low."}, "notes": ["The barrier is the least energy, above the lowest form of one isolated vacancy, at which the hops that were found join into an endless path. The energy to make the vacancy, its binding to other defects, and zero-point motion are left out.", "The supercell has 72 atoms and repeats every 9.9 Å, with the crystal's lattice held. The vacancy is made by removing O²⁻, against a uniform background charge, so no polaron goes with it.", "The potential's own values come from structures that the learned potential PET-MAD relaxed and DFT didn't. The potential was trained on r²SCAN, and has no notion of charge.", "Within one search, any second potential only recalculates the energies, with no atom moved, and its figures aren't given here.", "An element's sites are numbered in the order in which the structure lists them.", "Fixed settings of the search for hops, unless a run says otherwise: BFGS relaxes the defect's forms to 0.015 eV/Å or for 150 steps, whichever comes first. A band starts with 5 to 9 images between its ends, and has springs of 1 eV/Å² and the improved tangent. FIRE moves it to 0.3 eV/Å or for 25 steps, and then, with its top image climbing and looser limits for the others, to 0.04 eV/Å or for 80 steps. A band that passes a resting place is split there. A top image that hasn't settled is then moved on its own, by BFGS. A hop is given up if its ends relax to other places, if over 0.12 eV/Å is left on its top image, or if an atom jumps over 2.2 Å between images. In a larger cell BFGS relaxes each form and saddle to 0.01 eV/Å or for 110 steps, with a saddle kept from moving along its band. Any band still running 120 minutes into the search is stopped, and so is any relaxation at 180 minutes.", "Fixed settings of DFT's correction of a hop: it takes up to 10 quasi-Newton steps, which start from the potential's force constants and move no atom over 0.2 Å. They end once the next is predicted to change the energy by under 0.02 eV, or 0.06 after the last that is allowed, and that change is added. A saddle whose first forces reach 0.15 eV/Å (rms) is also tested by a step off it, if any step is left.", "The remaining notes are on the crystal's structure and ground state.", "A measured crystal that otherwise matches it is reported with a distortion to a lower symmetry, which the calculated one lacks.", "In a wide-gap oxide of Ti, V, Nb, Ta, Mo or W, the gap in r²SCAN is typically 0 to 15% below the measured edge of absorption, by our tests."], "caution": "Some of these results are doubtful; see the notes after them.", "structure": {"cell": {"a": 6.13, "b": 10.47, "c": 3.897}, "sites": [["Ba", "2a", 0, 0, 0], ["Nb", "4h", 0.0447, 0.3483, 0.5], ["O", "4g", 0.0925, 0.3483, 0], ["O", "4h", 0.1136, 0.8048, 0.5], ["O", "4h", 0.1955, 0.5397, 0.5]], "relaxed_in": "r²SCAN", "starting_structure": "a measured one from the Crystallography Open Database"}, "values": {"barrier_eV": 0.5, "path_crosses_the_crystal": "along c", "hops_calculated_in_DFT": [{"between": "O1 and O2", "length_Å": 2.82, "saddle_above_the_lowest_form_eV": 0.5}, {"between": "O1 and O2", "length_Å": 2.82, "saddle_above_the_lowest_form_eV": 0.5}, {"between": "O1 and O2", "length_Å": 2.69, "saddle_above_the_lowest_form_eV": 0.6}, {"between": "O1 and O2", "length_Å": 2.69, "saddle_above_the_lowest_form_eV": 0.61}, {"between": "O3 and O2", "length_Å": 2.82, "direction": "in the ab plane", "saddle_above_the_lowest_form_eV": 0.68}, {"between": "O3 and O2", "length_Å": 3.04, "direction": "in the ab plane", "saddle_above_the_lowest_form_eV": 0.73}, {"between": "O1 and O3", "length_Å": 2.88, "saddle_above_the_lowest_form_eV": 0.81}, {"between": "O1 and O3", "length_Å": 2.88, "saddle_above_the_lowest_form_eV": 0.81}], "energy_above_the_lowest_form_eV": {"O1": 0.0, "O3": 0.23, "O2": 0.28}, "neighbours_of_the_moving_ion": {"at_the_limiting_saddle": "1 Nb at 1.78 Å", "nearest_other_atom_there": "Ba at 2.70 Å", "nearest_Nb_there_had_they_not_moved": "1.56 Å", "nearest_Nb_when_it_is_on_its_lattice_site": "2 at 1.87 to 2.14 Å"}, "by_the_learned_potential_alone": {"barrier_without_size_correction_eV": null, "energies_along_the_limiting_hop_without_size_correction_eV": [0.0, 0.17, 0.42, 0.51, 0.4, 0.23, 0.17], "limiting_hop_bows_by_Å": 0.2}}, "ground_state": {"method": "r²SCAN", "program": "dft", "energy_above_hull_meV_per_atom": 0, "magnetic_order": "none"}, "notes_on_the_results": {"notes": ["As the potential relaxes it in this supercell, without DFT, the vacancy is lowest at O1. It is 0.02 eV higher at O3 and 0.17 eV higher at O2.", "The barrier isn't corrected for the strain between the defect and its periodic copies, which is often worth 0.1 eV. The potential's correction, from a cell of 288 atoms (16.1 Å), wasn't applied, since the potential is too far from r²SCAN here. By a sum over point charges, the charge's interaction with its copies makes the barrier too high by about 0.5 eV divided by the static permittivity, which wasn't calculated.", "On the potential's vacancy and saddle, r²SCAN found forces of 0.20 eV/Å (rms). Relaxing them in r²SCAN moved atoms by up to 0.05 Å. That took 1 step for the vacancy and 1 step for the saddle.", "Joining hops into one network in all three directions takes 0.68 eV, by a calculation that rests partly on structures which only the potential relaxed.", "The potential's own barrier has no value, since the vacancy's forms shift against each other by 0.32 eV between supercells of 72 and 288 atoms. Taken as they stand, its energies give 0.51 eV in this supercell.", "The search follows a limited number of forms and hops, and can miss a lower path. Of 23 candidate hops, 9 were followed to a saddle.", "The remaining notes are on the crystal's structure and ground state.", "The crystal's relaxation began in space group P2_1/c with 18 atoms in the primitive cell, and ended within 0.03 Å of the higher symmetry of space group Pbam."]}, "run_times": {"this_property": ["The learned potential PET-MAD, relaxations and nudged elastic bands for a vacancy's hops (71 atoms, at least 9 paths, minima and saddles relaxed again with 287 atoms): 9.3 min on 16 vCPUs (AMD EPYC).", "The learned potential PET-MAD, finite-difference Hessian to precondition DFT's steps, 11 runs (71 atoms): 48 to 75 s each on 4 vCPUs (AMD EPYC), summing to 11 min.", "r²SCAN single point, 30 runs (71 atoms, 1 k-point, charged cell): 15 to 22 s each on 4 vCPUs (AMD EPYC), summing to 9.1 min.", "Together these used 3.8 vCPU-hours."]}}